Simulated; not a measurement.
{"formula": "LaYAg", "space_group": "Cmcm", "property": "relaxed structure and formation energy", "method": {"name": "r²SCAN", "program": "dft", "known_error": "On alloys and other crystals with few anions or none in our tests, it missed measured formation enthalpies by 0.05 eV per atom and volumes by 1.5% on average. Its competing phases and elements may have used any of our builds. Put on one zero, their energies agreed within 0.13 meV per atom in nine of ten, but about one magnetic run in fifty ended in another state."}, "notes": ["A learned potential took the relaxation's first steps, and DFT finished it. No distortion of lower symmetry was looked for, except any that an order of spins or orbitals brings, so the crystal may be unstable against one.", "The hull is built from a list of measured and predicted phases of these elements, in the same method. Most of those were relaxed by a learned potential and then loosely by DFT, which in a few left the potential's cell as it was.", "In our tests the cohesive energies of 22 transition metals missed by 0.4 eV per atom on average, and a compound carries its elements' errors in proportion.", "The states at the Fermi level are averaged over about 0.1 eV.", "The formation energy is relative to double hcp La, hcp Y (ferromagnetic in r²SCAN, unlike the real metal; the moments lower that metal by about 40 meV per Y atom) and fcc Ag.", "Our list of phases has no other structure of this formula, so none was compared."], "values": {"formation_energy_eV_per_atom": -0.162, "energy_above_hull_meV_per_atom": 53, "cohesive_energy_eV_per_atom": 3.8, "band_gap_eV": 0.0, "states_at_fermi_level_per_eV_per_atom": 0.94, "unenhanced_sommerfeld_coefficient_mJ_per_K2_per_mol_of_atoms": 2.22, "density_g_per_cm3": 6.3, "volume_Å3_per_atom": 29.47, "magnetic_order": "none", "dimensions_of_bonding": 3, "is_polar": false, "nearest_neighbours_Å": {"Y–Ag": 3.01, "La–Ag": 3.34}, "neighbours": {"La": "6 Ag (4 at 3.34 and 2 at 3.39 Å), 4 Y (2 at 3.75 and 2 at 3.86 Å) and 4 La (2 at 3.75 and 2 at 3.81 Å)", "Y": "2 Ag at 3.01 Å (77° apart), 6 Y (4 at 3.43 and 2 at 3.75 Å) and 4 La (2 at 3.75 and 2 at 3.86 Å)", "Ag": "2 Y at 3.01 Å (77° apart) and 6 La (4 at 3.34 and 2 at 3.39 Å)"}, "shortest_distances_of_other_pairs_Å": {"Ag–Ag": 3.75}, "lowest_mixture_of_other_formulas": [{"formula": "YAg", "space_group": "Pm-3m", "share_of_atoms": 0.667, "formation_energy_eV_per_atom": -0.323, "structure_is_from": "the Materials Project"}, {"formula": "La", "share_of_atoms": 0.333}], "energy_above_that_mixture_meV_per_atom": 53}, "structure": {"cell": {"a": 3.755, "b": 17.093, "c": 5.511}, "sites": [["La", "4c", 0, 0.0768, 0.25], ["Y", "4c", 0, 0.7741, 0.25], ["Ag", "4c", 0, 0.4115, 0.25]], "relaxed_in": "r²SCAN", "before_relaxation": {"source": "a calculated one from the Alexandria database", "space_group": "Cmcm", "cell": {"a": 3.733, "b": 17.083, "c": 5.55}, "sites": [["La", "4c", 0, 0.079, 0.25], ["Y", "4c", 0, 0.7732, 0.25], ["Ag", "4c", 0, 0.4145, 0.25]]}}, "notes_on_the_results": {"notes": ["No lower state came from starting with parallel or opposed spins."]}, "run_times": {"relaxation_and_ground_state": ["The learned potential PET-MAD, first guess at the structure, which DFT may not use (6 atoms): 14 s on 4 vCPUs (AMD EPYC).", "r²SCAN single point, 10 runs (6 atoms): from 10 s (240 k-points, light settings) to 36 s (240 k-points, spin-polarised, light settings) on 4 vCPUs (AMD EPYC), summing to 3.4 min.", "r²SCAN single point, 8 runs (12 atoms, spin-polarised, light settings): from 16 s (120 k-points) to 30 s (144 k-points) on 16 vCPUs (AMD EPYC), summing to 2.8 min.", "r²SCAN relaxation (6 atoms, 240 k-points, 5 steps): 23 s on 4 vCPUs (AMD EPYC).", "r²SCAN single point with band energies (6 atoms, 288 k-points, bands at 236 k-points): 12 s on 16 vCPUs (AMD EPYC).", "Together these used 64 vCPU-minutes."]}}